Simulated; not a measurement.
{"formula": "CsAgHfCl6", "space_group": "P-31c", "property": "relaxed structure and formation energy", "method": {"name": "r²SCAN+rVV10", "program": "dft"}, "notes": ["A learned potential took the relaxation's first steps, and DFT finished it. No distortion of lower symmetry was looked for, except any that an order of spins or orbitals brings, so the crystal may be unstable against one.", "The values with spin–orbit coupling rest on a further run, with no atom moved. All the others leave it out.", "The hull is built from a list of measured and predicted phases of these elements, in the same method. Most of those were relaxed by a learned potential and then loosely by DFT, which in a few left the potential's cell as it was.", "In our tests the cohesive energies of 22 transition metals missed by 0.4 eV per atom on average, and a compound carries its elements' errors in proportion.", "The formation energy is relative to bcc Cs, fcc Ag, hcp Hf and Cl₂ molecules.", "Our list of phases has no other structure of this formula, so none was compared.", "r²SCAN+rVV10 puts Cu's and Ag's filled d levels too high, so such a compound's gap is typically 1 to 2 eV too narrow, and can close."], "values": {"formation_energy_eV_per_atom": -1.902, "energy_above_hull_meV_per_atom": 63, "cohesive_energy_eV_per_atom": 3.96, "band_gap_eV": 3.27, "gap_is_direct": true, "least_direct_gap_eV": 3.27, "density_g_per_cm3": 3.47, "volume_Å3_per_atom": 33.56, "magnetic_order": "none", "formation_energy_with_spin_orbit_eV_per_atom": -1.899, "band_gap_with_spin_orbit_eV": 3.19, "least_direct_gap_with_spin_orbit_eV": 3.19, "dimensions_of_bonding": 3, "is_polar": false, "nearest_neighbours_Å": {"Hf–Cl": 2.46, "Ag–Cl": 2.74, "Cs–Cl": 3.42}, "neighbours": {"Cs": "6 Cl at 3.42 Å [CsCl₆ octahedron, angles 79 to 101°]", "Ag": "6 Cl at 2.74 Å [AgCl₆ octahedron, angles 77 to 95°]", "Hf": "6 Cl at 2.46 Å [HfCl₆ octahedron, angles 87 to 94°]", "Cl": "1 Hf at 2.46 Å, 1 Ag at 2.74 Å (Hf–Cl–Ag 98°) and 1 Cs at 3.42 Å"}, "shortest_distances_of_other_pairs_Å": {"Ag–Hf": 3.93}, "lowest_mixture_of_other_formulas": [{"formula": "Ag2HfCl6", "space_group": "P2_1/c", "share_of_atoms": 0.5, "formation_energy_eV_per_atom": -1.516, "structure_is_from": "Alexandria"}, {"formula": "Cs2HfCl6", "space_group": "Fm-3m", "share_of_atoms": 0.5, "formation_energy_eV_per_atom": -2.414, "structure_is_from": "the Materials Project"}], "energy_above_that_mixture_meV_per_atom": 63}, "structure": {"cell": {"a": 6.801, "c": 15.08}, "sites": [["Cs", "2b", 0, 0, 0], ["Ag", "2c", "1/3", "2/3", 0.25], ["Hf", "2d", "2/3", "1/3", 0.25], ["Cl", "12i", 0.0313, 0.3831, 0.6547]], "relaxed_in": "r²SCAN+rVV10", "before_relaxation": {"source": "a calculated one from the Alexandria database", "space_group": "P-31c", "cell": {"a": 7.028, "c": 14.966}, "sites": [["Cs", "2b", 0, 0, 0], ["Ag", "2c", "1/3", "2/3", 0.25], ["Hf", "2d", "2/3", "1/3", 0.25], ["Cl", "12i", 0.0356, 0.3958, 0.6536]]}}, "notes_on_the_results": {"notes": ["Through its 6 Cl, Ag shares edges with 3 Hf. Through its 6 Cl, Hf shares edges with 3 Ag. That count leaves out Cs.", "No moments survive from a start with parallel spins.", "The band gap is direct, at Γ."], "on_the_method": {"known_error": "On compounds with a large volume per atom in our tests, it missed measured formation enthalpies by 0.06 eV per atom and volumes by 1.7% on average. Its competing phases and elements may have used any of our builds. Put on one zero, their energies agreed within 0.13 meV per atom in nine of ten, but about one magnetic run in fifty ended in another state."}}, "run_times": {"relaxation_and_ground_state": ["The learned potential PET-MAD, first guess at the structure, which DFT may not use (18 atoms): 15 s on 4 vCPUs (AMD EPYC).", "r²SCAN+rVV10 single point, 2 runs (18 atoms): 6 s (32 k-points, spin-polarised) and 9 s (75 k-points) on 16 vCPUs.", "r²SCAN+rVV10 single point (18 atoms, 12 k-points): 17 s on 4 vCPUs (Intel Xeon).", "r²SCAN+rVV10 relaxation (18 atoms, 32 k-points, 5 steps): 23 s on 16 vCPUs (Intel Xeon).", "r²SCAN+rVV10 single point with band energies (18 atoms, 32 k-points, bands at 28 k-points): 6 s on 16 vCPUs (AMD EPYC).", "r²SCAN+rVV10 single point with band energies (18 atoms, 32 k-points, bands at 3 k-points): 26 s on 4 vCPUs (Intel Xeon).", "r²SCAN+rVV10+SOC single point with band energies (18 atoms, 12 k-points, bands at 6 k-points): 10 s on 16 vCPUs (AMD EPYC).", "Together these used 18 vCPU-minutes."]}}